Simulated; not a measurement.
{"formula": "La2CoN2", "space_group": "I4/mmm", "property": "orbital make-up of the electronic states", "method": {"name": "r²SCAN, with Löwdin's projections of the states", "program": "our DFT code", "known_error": "In our tests on 61 crystals, our DFT code and VASP agreed within 0.05 eV on a centre and 1 point on a share nine times in ten, but another choice of orbitals often changes a share by 10 to 60% of itself, and typically moves a centre by 0.1 eV, or by 0.3 for an early metal's d and 0.7 for a metal's p."}, "notes": ["Our DFT code projects the states on free atoms' orbitals, made orthogonal by Löwdin's method, and our own script averages over energy, so counts and shares are approximate.", "A shell's centre is the mean energy of the middle 80% of its filled states, over all its element's atoms, and its marks are the means around their 10% and 90% points. Its count includes its share of the bonds, so a formally empty shell has one too.", "What a shell has below the lowest energy that is counted, as in the 2s bands of N, O and F, is left out, so its count can be short.", "Energies are from the Fermi level, and states are counted down to −12 eV. A shell may have gaps between its marks, so its centre is a mean and needn't be a level. Weight in a distant band can pull a mark far out, and the centre too.", "Densities of states are of both spins, and are converged to about 5%, except beside narrow peaks and in dips. Those at the Fermi level are averaged over about 0.1 eV, so beside a steep edge they take in its tail.", "The rest of the states lies in shells that aren't named, such as most elements' outer s, or in no orbital, as between the atoms. Most metals' empty p shells aren't projected on, so their neighbours' counts and shares take in part of that weight.", "The d shell of La is wide enough to take in part of the neighbours' states, so its weight in the filled states and at the Fermi level can be too high.", "The f shell of La is empty in the free atom, so its count is mixed in from other states, and its weight in the filled states and at the Fermi level depends much on the projection.", "The remaining notes are on the crystal's structure and ground state.", "r²SCAN can give a metal moments that are too large, or that the real one lacks, and can choose the wrong order.", "r²SCAN puts the magnetic metals Cr, Fe and Co too low in energy beside many of their compounds, so this crystal's energy above the hull may be too high."], "caution": "The crystal's structure or ground state is in some doubt; see the notes after the results.", "values": {"filled_shells": {"La 5d": {"electrons_per_atom": 1.7, "centre_eV": -2.87, "lower_mark_eV": -4.8, "upper_mark_eV": -0.6}, "La 4f": {"electrons_per_atom": 0.2, "centre_eV": -2.53, "lower_mark_eV": -4.6, "upper_mark_eV": -0.6}, "Co 3d": {"electrons_per_atom": 7.5, "centre_eV": -2.65, "lower_mark_eV": -5.0, "upper_mark_eV": -1.0}, "N 2p": {"electrons_per_atom": 4.0, "centre_eV": -3.57, "lower_mark_eV": -5.2, "upper_mark_eV": -2.1}}, "states_at_the_fermi_level_per_eV_per_atom": 0.34, "mean_states_per_eV_per_atom_in_ranges_from_the_fermi_level": {"−1.5 to 0 eV": 0.41, "−0.3 to 0 eV": 0.29, "0 to 0.3 eV": 0.45, "0 to 1.5 eV": 0.55}, "shares_at_the_fermi_level_percent": {"La 5d": 42, "Co 3d": 38, "N 2p": 7, "La 4f": 7, "the rest": 6}, "states_at_the_fermi_level_per_eV_per_atom_of_its_element": {"La 5d": 0.36, "La 4f": 0.056, "Co 3d": 0.65, "N 2p": 0.058}}, "structure": {"cell": {"a": 3.792, "c": 11.984}, "sites": [["La", "4e", 0, 0, 0.3562], ["Co", "2a", 0, 0, 0], ["N", "4e", 0, 0, 0.1518]], "relaxed_in": "r²SCAN", "starting_structure": "a calculated one from the Alexandria database"}, "ground_state": {"method": "r²SCAN", "program": "our DFT code", "energy_above_hull_meV_per_atom": 57, "magnetic_order": "antiferromagnetic", "kind_of_order_is_decided_in_this_method": false}, "notes_on_the_results": {"notes": ["Within 1.5 eV of the Fermi level the density of states, per eV and atom and averaged over about 0.1 eV, is highest (1.11) at −1.30 eV. It stays above half of that from −1.43 to −1.12 eV. Within 1.5 eV of the Fermi level it is lowest (0.17) at −0.60 eV.", "The remaining notes are on the crystal's structure and ground state.", "The magnetic order is undecided, since the lowest states are too close to rank with confidence.", "A non-collinear magnetic order, of which none was calculated, is likely to be lower."]}, "run_times": {"this_property": ["Our DFT code, r²SCAN single point with density of states (10 atoms, 7×7×7 k-mesh, 2,352-point k-mesh for the density of states, spin-polarised): 32 s on 16 vCPUs (AMD EPYC)."]}}